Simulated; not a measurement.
{"step": "acac* → CH3C(O)CHC(CH2)O* + H*", "abbreviations": {"acac": "acetylacetonate, C5H7O2"}, "face": "Ru(10-11)", "about": "Part of a network of reactions for the thermal atomic layer deposition of Ru on itself. The slab was cut from the crystal at rev-vdW-DF2's lattice (a = 2.711, c = 4.276 Å), and is 6.5 Å thick, with its lowest 50% of atoms held. In rev-vdW-DF2 its surface energy is 10% above that of the lowest face that was tried, (0001). In rev-vdW-DF2's tests of this slab with Cl, CO and an adatom, a finer k-mesh than the energies' moved an energy of adsorption by up to 0.02 eV (1.0%), a wider cell (where the site was the same) by 0.008 eV (0.4%), and more held layers by 0.09 eV (4.8%), where the percentages are of those energies' mean size.", "method": "Plane-wave PAW DFT in our DFT code. rev-vdW-DF2 made the structures and vibrations, from starts that learned potentials proposed, and r²SCAN+rVV10, optB88-vdW and RPBE are single points on those structures. optB88-vdW is close kin to rev-vdW-DF2, so their agreement shows little, and RPBE has no dispersion, so it binds large fragments too weakly. A star marks what is adsorbed. Each fragment is alone in its cell on a clean face, where a film that grows is crowded and rough. Energies are electronic, with no zero-point energy unless they say so. The slab is Ru56, with its lowest 28 atoms held, in a cell of 0.93 nm² by 25 Å, with a dipole correction. Its k-mesh is 2×2 shifted for structures and 3×3 for energies, which are extrapolated from a Gaussian smearing of 0.2 eV. Each energy had a search for lower electronic states. rev-vdW-DF2's also tested for a magnet, and the other methods have spin only where it found one. Wavenumbers are with the slab held still, so by the reduced mass the stretch of a bond to one of its atoms is too low, by up to about half where that atom is much the lighter. Reactants and products are each at their lowest found, and apart, from runs that aren't among those timed here. Atoms count as bonded within 1.22 times the sum of their covalent radii plus 0.1 Å, and hollows of different stacking aren't told apart.", "search": "The learned potential PET-MAD began 18 scans and 40 guesses with the bonds half made, and refined the lowest, which it also tried at 24 other places. Another learned potential climbed from 32 copies of the lowest tops. DFT tried 2 of the lowest paths, and a lower one may exist. Moves between sites and conformers are taken to be faster than the step. One calculator jumped between all these structures, which is the likely cause of any warning on its trajectory's energy.", "known_errors": ["Against 15 barriers of small molecules on Ru, Rh, Ir and NiAl, derived from measurements (three are those of functionals that match molecular beams, one of them RPBE), the mean absolute error was 0.41 eV (46% of the mean size) in rev-vdW-DF2, 0.50 (55%) in r²SCAN+rVV10, 0.35 (39%) in optB88-vdW and 0.16 (18%) in RPBE. On average rev-vdW-DF2 put the 7 from the gas 0.56 eV (77%) too low, the 5 splittings on the surface 0.29 eV (31%) too low and the 3 recombinations 0.28 eV (22%) too high. In rev-vdW-DF2, 29 differences between them of over 0.2 eV (0.87 on average) were 58% off, and 86% had the right sign. So rev-vdW-DF2 missed our pass mark (0.2 eV and 25%, with differences under 50% off and 85% right in sign). RPBE met it. Trends between faces are barely tested. No measured case had a halogen, a precursor or a large ligand, or was on Mo or a silicide.", "A random 162 steps were searched again on PET-MAD alone, about three times as hard and from another seed. In rev-vdW-DF2 its top was over 0.1 eV lower (about 14% of a typical barrier) in 24, and that much higher in 11. Only 10 of the lower ones were converged saddles that lead to the products, and those were at most 0.5 eV lower.", "As a test of the program alone, VASP made r²SCAN+rVV10 single points on the same structures for 1099 steps of smaller fragments without spin. Its barriers differed from our DFT code's by a mean 0.004 eV (0.6% of their mean size), and by at most 0.03."], "outcome": "The top is a saddle that was converged on DFT's forces, with a negative curvature along its mode. DFT relaxations from its two sides gave the structures before and after it. Those could stop at 0.05 eV/Å, so either may be a shelf and no true minimum.", "top_above_the_reactants_eV": {"rev-vdW-DF2": 0.14, "r²SCAN+rVV10": 0.14, "optB88-vdW": 0.17, "RPBE": 0.17, "range": "0.03 eV, 19% of their mean size (0.03 eV without RPBE)"}, "reaction_energy_eV": {"rev-vdW-DF2": -0.56, "r²SCAN+rVV10": -0.64, "optB88-vdW": -0.55, "RPBE": -0.52, "range": "0.12 eV, 21% of their mean size (0.09 eV without RPBE)", "signs": "agree"}, "rates": {"about": "By transition-state theory, at kT/h over the highest in free energy of the top and the two sides, with no tunnelling, diffusion or count of equivalent paths. Where two fragments meet, a constant is per site, and is to be multiplied by both coverages. The adsorbate's atoms vibrate harmonically on a rigid slab, with imaginary modes and those under 50 cm⁻¹ raised to that, which understates the entropy of what is loosely bound.", "°C": [200, 300, 400], "forward": {"rev-vdW-DF2_zero_point_change_to_the_top_eV": -0.1, "rev-vdW-DF2_prefactor_over_the_top_at_300_°C_per_s": "6.4e+12", "log10_rate_constant_per_s": {"rev-vdW-DF2": [12.3, 12.4, 12.5], "r²SCAN+rVV10": [12.3, 12.4, 12.5], "optB88-vdW": [11.9, 12.1, 12.3], "RPBE": [12.0, 12.2, 12.3], "range": [0.4, 0.3, 0.2], "range_without_RPBE": [0.4, 0.3, 0.2]}}, "backward": {"rev-vdW-DF2_zero_point_change_to_the_top_eV": 0.0, "rev-vdW-DF2_prefactor_over_the_top_at_300_°C_per_s": "9.9e+12", "log10_rate_constant_per_s": {"rev-vdW-DF2": [5.5, 6.8, 7.8], "r²SCAN+rVV10": [4.7, 6.2, 7.2], "optB88-vdW": [5.3, 6.7, 7.6], "RPBE": [5.7, 7.0, 7.9], "range": [1.0, 0.8, 0.7], "range_without_RPBE": [0.8, 0.6, 0.6]}}}, "in_rev-vdW-DF2": {"apart": {"acac*": "C to 1 Ru (×3); H to 1 Ru; C to 2 Ru; O to 2 Ru (×2)", "CH3C(O)CHC(CH2)O*": "C to 1 Ru (×4); O to 2 Ru (×2)", "H*": "H to 3 Ru"}, "along_the_path": {"before": {"eV_against_the_top_on_the_structures_mesh": -0.14, "parting_C1–H4_Å": 1.17, "bonded": "C to 1 Ru (×3); H to 1 Ru; C to 2 Ru; O to 2 Ru (×2)"}, "top": {"eV_against_the_top_on_the_structures_mesh": 0.0, "parting_C1–H4_Å": 1.5, "bonded": "C to 1 Ru (×4); H to 1 Ru; O to 2 Ru (×2)"}, "after": {"eV_against_the_top_on_the_structures_mesh": -0.62, "parting_C1–H4_Å": 2.5, "bonded": "C to 1 Ru (×4); H to 3 Ru; O to 2 Ru (×2)"}}, "at_the_top": {"bonds_to_the_slab_Å": {"C1–Ru(s)": [2.26], "H4–Ru(s)": [1.68], "C5–Ru(s)": [2.36], "O6–Ru(s)": [2.15, 2.16], "C7–Ru(s)": [2.12], "C9–Ru(s)": [2.15], "O14–Ru(s)": [2.11, 2.17]}, "own_bonds_Å": {"C1–C5": 1.46, "C5–O6": 1.38, "C5–C7": 1.46, "C7–C9": 1.49, "C9–C10": 1.51, "C9–O14": 1.38}, "bader_charge_e": -1.11, "bader_charges_e": {"C1": -0.1, "C5": 0.46, "O6": -1.02, "C7": -0.12, "C9": 0.44, "C10": 0.03, "O14": -0.99}, "work_function_eV": {"clean": 5.2, "with_it": 4.33}, "d_band_centre_of_the_bonded_atoms_when_clean_eV": -1.38, "largest_move_of_a_slab_atom_Å": 0.13, "wavenumbers_cm-1": "857i 129 143 166 201 215 231 298 304 326 341 407 412 478 501 533 582 635 769 843 850 872 954 1004 1031 1077 1138 1176 1195 1229 1343 1344 1399 1422 1423 1835 2907 2963 2994 2997 3034 3076", "structure_Å": "C1 0.00 0.00 2.35; H2 0.15 0.89 2.97; H3 -0.65 -0.75 2.82; H4 -1.13 0.53 1.53; C5 1.21 -0.55 1.76; O6 1.24 -1.90 1.51; C7 2.48 0.18 1.78; H8 2.42 1.17 2.25; C9 3.80 -0.49 1.97; C10 4.00 -1.45 3.11; H11 5.00 -1.90 3.07; H12 3.24 -2.24 3.08; H13 3.90 -0.91 4.07; O14 4.87 0.32 1.69; Ru(s) -0.22 0.37 0.13; Ru(s) 2.40 -2.38 -0.25; Ru(s) -0.26 -2.42 0.07; Ru(s) 2.42 0.37 -0.33; Ru(s) 4.69 -1.05 0.11; Ru(s) 4.68 1.75 0.06"}}, "run_times": ["a search for a fragment's poses with the learned potential PET-MAD (70 atoms): 446 s on 16 vCPUs (AMD EPYC).", "a search for a step's saddles with the learned potential PET-MAD (70 atoms): 772 s on 16 vCPUs (Intel Xeon).", "rev-vdW-DF2 search for a saddle and its ends in our DFT code, with the learned potential PET-MAD choosing the steps (70 atoms): 634 s on 16 vCPUs (AMD EPYC).", "rev-vdW-DF2 relaxation of a slab in our DFT code (56 atoms): 27 s on 16 vCPUs (AMD EPYC).", "rev-vdW-DF2 single point on a slab in our DFT code, with a search for lower electronic states, 3 runs (56 to 70 atoms): 19 to 386 s each on 16 vCPUs (AMD EPYC).", "r²SCAN+rVV10 single point on a slab in our DFT code, with a search for lower electronic states, 2 runs (56 to 70 atoms): 107 to 422 s each on 16 vCPUs (AMD EPYC, Intel Xeon).", "optB88-vdW single point on a slab in our DFT code, with a search for lower electronic states, 2 runs (56 to 70 atoms): 68 to 168 s each on 16 vCPUs (Intel Xeon).", "RPBE single point on a slab in our DFT code, with a search for lower electronic states, 2 runs (56 to 70 atoms): 29 to 123 s each on 16 vCPUs (AMD EPYC, Intel Xeon).", "searches for saddles and their ends with a learned potential, and not DFT (70 atoms): 18 s on one shared H100.", "rev-vdW-DF2 force constants of an adsorbate by finite differences in our DFT code, 3 runs (70 atoms): 545 to 792 s each on 16 vCPUs (Intel Xeon)."]}